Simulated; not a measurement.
{"formula": "BaSrMgSe3", "space_group": "Pnma", "property": "spin–orbit splittings at the band edges", "method": {"name": "r²SCAN with spin–orbit coupling", "program": "dft", "known_error": "In our tests on 11 semiconductors with no atom heavier than tellurium, r²SCAN's split-off energies were typically 5% under the measured ones (in Carrier and Wei, arXiv:cond-mat/0403409), while its gaps are usually too narrow, and its spin splittings have had only one test against measurement (Sakano et al., arXiv:1205.3005)."}, "notes": ["The bands, and so the gap, were made self-consistent with spin–orbit coupling, with no atom moved.", "The crystal has an inversion, which with time reversal keeps every level twofold, so no band's spins are split.", "The remaining notes are on the crystal's structure and ground state.", "The gap in r²SCAN+rVV10 is typically 20 to 30% too narrow, by our tests."], "values": {"r²SCAN_gap_without_the_coupling_eV": 2.49, "r²SCAN_gap_with_the_coupling_eV": 2.4, "valence_top_at": "Γ", "conduction_bottom_at": "Γ", "valence_spin_splitting_meV": 0, "valence_spin_splitting_coefficient_α_eV_Å": 0, "conduction_spin_splitting_meV": 0, "conduction_spin_splitting_coefficient_α_eV_Å": 0}, "structure": {"cell": {"a": 9.088, "b": 4.449, "c": 17.122}, "sites": [["Ba", "4c", 0.0786, 0.25, 0.2094], ["Sr", "4c", 0.2396, 0.25, 0.9563], ["Mg", "4c", 0.121, 0.25, 0.6286], ["Se", "4c", 0.0125, 0.25, 0.405], ["Se", "4c", 0.1848, 0.25, 0.7753], ["Se", "4c", 0.3731, 0.25, 0.564]], "relaxed_in": "r²SCAN+rVV10", "starting_structure": "a calculated one from the Open Quantum Materials Database"}, "ground_state": {"method": "r²SCAN+rVV10", "program": "dft", "energy_above_hull_meV_per_atom": 35, "magnetic_order": "none"}, "notes_on_the_results": {"notes": ["Without the coupling, neither edge is a threefold level that lies clear of the other bands, so no split-off energy is given."]}, "run_times": {"this_property": ["r²SCAN single point (24 atoms, 16 k-points): 24 s on 4 vCPUs (Intel Xeon).", "r²SCAN single point (24 atoms, 56 k-points): 20 s on 16 vCPUs (Intel Xeon).", "r²SCAN single point with band energies (24 atoms, 16 k-points, bands at 32 k-points): 23 s on 16 vCPUs (Intel Xeon).", "r²SCAN single point with band energies (24 atoms, 16 k-points, bands at 4 k-points): 30 s on 4 vCPUs (Intel Xeon).", "r²SCAN+SOC single point with band energies (24 atoms, 16 k-points, with a search for the band edges over many further k-points): 46 s on 16 vCPUs (Intel Xeon).", "Together these used 27 vCPU-minutes."]}}